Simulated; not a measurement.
{"property": "capture of carriers at a defect's level", "host": "Hf₀.₅Zr₀.₅O₂ in hafnia's polar orthorhombic form, with Hf and Zr in alternate (001) planes", "formula": "HfZrO4", "space_group": "Pc", "defect": "La on a site of Zr next to Y on a site of Zr", "symbol": "La_Zr–Y_Zr", "level": "(+1/0)", "method": "Every value is calculated by DFT, and not measured, in our plane-wave PAW DFT code. Each is under its method's name: the screened hybrid HSE06; DD-r²SCAN, which is r²SCAN with a share of 1/ε∞ = 0.205 of unscreened exact exchange; the middle-range hybrid HISS; or plain r²SCAN, whose gap is too narrow. The cell has 144 sites, on r²SCAN's lattice, with one mean-value k-point and smooth cutoffs centred on 510 eV (HSE06 and HISS) and 540 eV (DD-r²SCAN and r²SCAN). Each charge's start came from a search of many sites, shapes and spins in r²SCAN and HSE06, on an earlier build. HSE06 relaxed those starts. To find two states that a downhill path joins, one charge's structure is then given the other charge and relaxed. Each method relaxed both states at those spins, and followed each along the line through the minima, with closed shells kept unpolarised. Lower electronic states were searched for at both minima's structures, and not at the other points. The points take a looser SCF tolerance than the default, which moved a test's energy by under 0.2 meV. Where the carrier leaves its orbital on the defect, the difference of the two curves is extended as a straight line. Levels have Kumagai and Oba's correction (Phys. Rev. B 89, 195205), and count from that method's own band edges. The ions beyond the cell are added, as a second vibration that a point charge displaces, to the relaxation energies, Huang–Rhys factors, light, barriers and cross-sections. Cross-sections follow Alkauskas, Yan and Van de Walle (Phys. Rev. B 90, 075202), on each method's anharmonic curves. All take HSE06's electron–phonon coupling with the bands within 26 meV of the edge, uncorrected for the cell's charge, and a point charge's Sommerfeld factor at HSE06's harmonic mean mass. That analysis is by our own code. There is no spin–orbit coupling, dispersion term, vibrational entropy or narrowing of the gap by vibrations.", "lab_check": {"result": "This kind missed most of the marks that were set before it was compared with measurements. Only its levels passed. The figures are HSE06's, mostly for Si, Ge and GaN, and no gate oxide or silicon nitride was checked.", "levels": "Passed in HSE06 and DD-r²SCAN, and missed in the other two. 55 of 57 were found, and missed by 0.13 eV on average (10% of the gap), and by up to 0.67. DD-r²SCAN's missed by 0.13, HISS's by 0.18 and r²SCAN's by 0.28. Differences within a host missed by 0.14 eV, which is 90% of their mean size, though those over 0.2 eV had the right sign in 93% of pairs. The only three in oxides (Ga₂O₃ and ZnO) were all about 0.4 eV too shallow (34 to 71% of their depth). HSE06's gaps of GaN and AlN are 8% too narrow, and the other hybrids' 5 to 16% too wide. Oxides' gaps may be further off.", "relaxation_energies": "Missed. 20 were too large by 0.17 eV on average (53% of the measured mean), as an offset and not a factor, and the other hybrids' were larger still. In GaN about 0.07 eV of that comes from how the measured ones are defined. Changes within a host were good to 28%, and those over 0.1 eV had the right sign in 96% of pairs. Ten phonon energies were 37% too low, largely as they leave out the ions beyond the cell.", "light": "Missed. All 16 energies were too low, by 0.45 eV on average (17%; DD-r²SCAN's missed by 12% and HISS's by 11%) and by up to 1.3 in ZnO, though changes over 0.2 eV within a host all had the right sign. Ten widths in GaN were within 11% on average, but their order was unreliable.", "cross_sections": "Missed badly. 30 of 44 got a value. The 16 that release under three times their relaxation energy were off by a median factor of 10, and by up to 10⁵. The other 14 were off by a median factor of about 6,000, and by up to 10¹⁰ or more, nearly all too low, as were all 7 at attractive centres.", "barriers": "Missed. The cross-sections' own had a value for only 11, which missed by 0.02 eV on average, or as much as their size. Of the 16 classical barriers on the curves, 8 were under 0.1 eV, and the rest were 0.12 to 2.3 eV. So a high barrier or a small cross-section here doesn't show that the real capture is slow."}, "known_error": "A random sample, of 69 levels of 25 defects, was repeated in HSE06 in a cell about twice as large, at one k-point. In gaps over 2 eV the levels moved by 0.3% of the gap on average, the relaxation energies by 1.5% of their mean and the barriers by 5% of theirs. In narrower gaps those were 1.3%, 7% and 27%, the last mostly in a few cases. Cross-sections typically moved under twofold, but at worst by over 10⁵ (in Ge). By the later, fuller set of those repeats, about one in nine distances between the minima, and one in seven Huang–Rhys factors, moved by 10% or more. Searching 26 crossings in all coordinates changed their barriers by about 20% of their mean, and lowered 5 by over 0.1 eV. In a small cell, VASP's HSE06 repeated 172 sums of the two relaxation energies to 0.3% of their mean in the wider gaps, and to 0.5% in the narrower. In one more it ended in another electronic state, and was 55% higher. A barrier that rests on an extended curve is rough. Searching 61 defects again, with three times the random moves, found a lower state at 7 of their 183 stable charges (4%).", "definitions": "Q is the mass-weighted distance along the straight line from the higher charge's minimum (x = 0) to the lower's (x = 1). A charge's relaxation energy is its energy at the other's structure above its own minimum. Its phonon energy is from the cell's curvature along Q about that minimum, and its Huang–Rhys factor counts the phonons in its relaxation. A barrier on the curves is the least classical energy at which the two states meet, with the carrier at its band's edge. Tunnelling or a crossing off the line can make a real activation energy far lower, and a repulsive centre's field adds to it. Marcus's is (released − λ)²/4λ, for the mean relaxation energy λ, where the two are within twofold. A capture is inverted if it releases more than the final charge's relaxation energy. Light's energies are vertical ones, between the level and that band's edge. They're given where they lie in the gap and both charges keep the carrier on the defect, and don't show that it glows. A width is at half height, for a Gaussian. It takes one vibration along the line for all those in the cell, and so is narrower than they would give wherever soft and stiff ones both take part. A cross-section is for direct capture by many phonons alone, into one final structure, and is the coefficient over √(3kT/m), with the density-of-states mass. It leaves out capture through excited or hydrogen-like states, other vibrations, Auger capture and light, so a real one can be far larger. The carrier is taken to be in its band, though many oxides trap holes by themselves. A host's atom between the sites, with an empty site beside it, has sometimes just swung aside by about 1 Å, with its bonds whole. A small v is a vacancy.", "notes_with_values_in_HSE06_unless_they_name_another_method": ["In this host HSE06 traps a hole with no defect, about 0.35 eV from its band's edge. So a defect binds one only by as much as its level is deeper than that.", "Some of these results are doubtful; see the notes after them."], "band_gap_eV": {"HSE06": 5.62, "DD-r²SCAN": 6.33, "HISS": 6.49, "r²SCAN": 4.47}, "level_above_valence_band_eV": {"HSE06": 0.7, "DD-r²SCAN": 1.08, "HISS": 1.17, "r²SCAN": 0.1}, "distance_between_the_minima_u½Å": {"HSE06": 3.21, "DD-r²SCAN": 3.31, "HISS": 3.41, "r²SCAN": 2.82}, "longest_move_of_an_atom_Å": {"HSE06": 0.24, "DD-r²SCAN": 0.22, "HISS": 0.2, "r²SCAN": 0.25}, "part_of_each_relaxation_energy_from_ions_beyond_the_cell_eV": 0.29, "states": [{"charge": 1, "net_spin_μB": 1, "structure_in_HSE06": "One La lies on a 7-fold site of Zr, with 8 O at 2.20 to 3.00 Å. One Y lies on a 7-fold site of Zr, with 8 O at 2.11 to 2.88 Å. Those two atoms are 3.86 Å apart. Of the host's other atoms, these have drawn together: O–O from 2.73 to 1.46 Å.", "relaxation_is_a_rough_one_from_an_extended_curve_in": "HSE06, DD-r²SCAN and r²SCAN", "relaxation_energy_eV": {"HSE06": 1.1, "DD-r²SCAN": 1.21, "HISS": 1.35, "r²SCAN": 0.79}, "phonon_energy_meV": {"HSE06": 28, "DD-r²SCAN": 28, "HISS": 29, "r²SCAN": 24}, "Huang_Rhys_factor": {"HSE06": 33.0, "DD-r²SCAN": 36.0, "HISS": 40.0, "r²SCAN": 24.0}}, {"charge": 0, "net_spin_μB": 0, "structure_in_HSE06": "One La lies on a 7-fold site of Zr, with 8 O at 2.20 to 3.02 Å. One Y lies on a 7-fold site of Zr, with 8 O at 2.11 to 3.07 Å. Those two atoms are 3.86 Å apart. Of the host's other atoms, these have drawn together: O–O from 2.73 to 1.46 Å.", "relaxation_energy_eV": {"HSE06": 1.43, "DD-r²SCAN": 1.48, "HISS": 1.56, "r²SCAN": 1.13}, "phonon_energy_meV": {"HSE06": 31, "DD-r²SCAN": 31, "HISS": 31, "r²SCAN": 30}, "Huang_Rhys_factor": {"HSE06": 41.0, "DD-r²SCAN": 43.0, "HISS": 45.0, "r²SCAN": 32.0}}], "electron_capture": {"reaction": "La_Zr–Y_Zr(+1) + e⁻ → La_Zr–Y_Zr(0)", "centre": "attractive", "energy_released_eV": {"HSE06": 4.92, "DD-r²SCAN": 5.25, "HISS": 5.33, "r²SCAN": 4.37}, "Marcus's_barrier_eV": {"HSE06": "over 2.5", "DD-r²SCAN": "over 2.5", "HISS": "over 2.5", "r²SCAN": "over 2.5"}, "emitted_light_eV": {"HSE06": 3.49, "DD-r²SCAN": 3.77, "HISS": 3.76, "r²SCAN": 3.24}, "its_width_at_0_K_eV": {"HSE06": 0.59, "DD-r²SCAN": 0.58, "HISS": 0.59, "r²SCAN": 0.55}, "doubts_on_the_cross_section": "In HSE06 the capture releases over three times its relaxation energy, where one vibration gives far too little, and other routes usually take over. An attractive centre often captures much faster through its hydrogen-like states.", "direct_multiphonon_cross_section_at_300_K_cm²": {"HSE06": "under 1e-24", "DD-r²SCAN": "under 1e-24", "HISS": "under 1e-24", "r²SCAN": "under 1e-24"}, "in_HSE06": {"coupling_eV_per_u½Å": 0.0044, "coupling_taken_at": "La_Zr–Y_Zr(+1)", "Sommerfeld_factor_at_300_K": 9.2}}, "hole_capture": {"reaction": "La_Zr–Y_Zr(0) + h⁺ → La_Zr–Y_Zr(+1)", "centre": "neutral", "energy_released_eV": {"HSE06": 0.7, "DD-r²SCAN": 1.08, "HISS": 1.17, "r²SCAN": 0.1}, "barrier_rests_on_an_extended_curve_in": "HSE06, DD-r²SCAN and r²SCAN", "barrier_on_the_curves_eV": {"HSE06": 0.04, "DD-r²SCAN": 0.0, "HISS": 0.01}, "Marcus's_barrier_eV": {"HSE06": 0.06, "DD-r²SCAN": 0.01, "HISS": 0.01, "r²SCAN": 0.19}, "absorbed_light_that_frees_the_carrier_eV": {"HSE06": 2.13, "DD-r²SCAN": 2.56, "HISS": 2.73, "r²SCAN": 1.23}, "doubts_on_the_cross_section": "A value over 1.7e-14 cm² passes what s-wave scattering allows at 300 K, so it only shows that the capture is very fast.", "direct_multiphonon_cross_section_at_300_K_cm²": {"HSE06": 8.1e-15, "DD-r²SCAN": 3.5e-14, "HISS": 3.3e-14, "r²SCAN": 5.6e-17}, "its_range_among_the_hybrids_in_decades": 0.6, "in_HSE06": {"coupling_eV_per_u½Å": 0.034, "coupling_taken_at": "La_Zr–Y_Zr(+1)", "Sommerfeld_factor_at_300_K": 1.0, "coefficient_at_300_K_cm³_per_s": 6e-08, "cross_section_cm²": {"150 K": 8.3e-15, "450 K": 7.9e-15}, "its_activation_energy_near_300_K_eV": 0.0}}, "agreement_between_methods": {"the_level_lies": {"in the gap's lower half": "HSE06, DD-r²SCAN, HISS and r²SCAN"}, "the_lower_barrier_on_the_curves_is": {"the hole's": "HSE06, DD-r²SCAN, HISS and r²SCAN"}, "the_electron's_capture_is": {"inverted": "HSE06, DD-r²SCAN, HISS and r²SCAN"}, "the_hole's_capture_is": {"not inverted": "HSE06, DD-r²SCAN, HISS and r²SCAN"}, "range_of_λ_among_the_hybrids_as_percent_of_its_mean": 14}, "atoms_in_HSE06": {"orbital_that_takes_the_carrier": "By Löwdin's projections at x = 0.5 and one k-point, which can make like atoms differ, it has 51% on O11 (mostly p), 19% on O14 (mostly p) and 12% on O10 (mostly p), and 6% on the half of the atoms that is furthest from the defect.", "bonds_and_near_distances_that_change_most_Å_from_+1_to_0": ["O11–O14 2.37 → 2.66", "O10–Y1 2.879 → 3.067", "O14–Hf3 2.287 → 2.135", "O11–Y1 2.404 → 2.289", "Hf1–O11 2.159 → 2.046", "Hf2–O15 2.157 → 2.253", "Hf2–O11 2.119 → 2.023"], "columns": "atom | place at x = 0, in Å from the defect's middle | move to x = 1, in Å | moments at x = 0 and 1, in μB | Bader charges likewise", "nearest_atoms": ["La1 | 1.30 1.42 -0.05 | -0.01 0.01 -0.01 | 0.00 0.00 | 2.19 2.18", "O1 | 0.09 -2.38 1.31 | 0.02 0.03 0.01 | 0.00 0.00 | -1.39 -1.39", "O2 | -1.39 0.48 -0.95 | -0.01 0.00 0.01 | 0.00 0.00 | -0.75 -0.75", "O3 | 2.07 -0.48 -0.86 | 0.01 0.00 0.01 | 0.00 0.00 | -1.36 -1.37", "O4 | -2.68 -2.61 1.28 | -0.01 -0.04 0.00 | 0.00 0.00 | -1.39 -1.39", "O5 | -2.53 -2.60 -1.39 | 0.00 0.01 0.01 | 0.00 0.00 | -1.41 -1.41", "O6 | 2.72 2.60 1.29 | 0.00 -0.01 0.00 | 0.00 0.00 | -1.37 -1.38", "O7 | 0.23 -2.30 -1.38 | 0.00 0.01 0.01 | 0.00 0.00 | -1.39 -1.40", "O8 | -2.79 0.07 -0.91 | -0.01 0.01 0.01 | 0.00 0.00 | -0.77 -0.77", "O9 | 0.02 2.86 -1.43 | 0.00 0.01 0.00 | 0.00 0.00 | -1.40 -1.40", "O10 | 0.30 0.22 1.78 | 0.20 0.10 0.08 | 0.10 0.00 | -1.34 -1.39", "O11 | -2.15 -0.06 1.84 | 0.10 -0.13 0.06 | 0.63 0.00 | -0.96 -1.38", "O12 | 2.92 2.59 -1.41 | 0.00 0.00 0.00 | 0.00 0.00 | -1.37 -1.38", "O13 | 3.15 -0.09 1.66 | 0.08 -0.03 0.02 | 0.01 0.00 | -1.39 -1.39", "Hf1 | -3.76 -1.31 2.56 | 0.05 0.10 -0.04 | 0.00 0.00 | 2.77 2.77", "Hf2 | -1.05 1.61 2.55 | -0.03 -0.13 -0.02 | 0.00 0.00 | 2.77 2.77", "O14 | -4.46 0.43 1.70 | -0.15 0.04 0.01 | 0.20 0.00 | -1.27 -1.39", "O15 | 0.22 2.86 3.77 | -0.01 -0.01 0.00 | 0.00 0.00 | -1.38 -1.39", "Hf3 | -6.32 1.49 2.50 | -0.01 -0.02 -0.02 | 0.01 0.00 | 2.78 2.78"]}, "curves_in_HSE06": {"columns": "x | Q in u½Å | the cell's energy in eV above its own minimum, of La_Zr–Y_Zr(+1) | of La_Zr–Y_Zr(0). Brackets mark a point that the curve leaves out, as one charge's electrons are changing their state there or before it, and a dash one that wasn't obtained.", "points": ["-1.56 | -5.02 | 2.609 | 7.476", "-1.16 | -3.73 | 1.409 | 5.369", "-0.78 | -2.49 | 0.610 | 3.621", "-0.39 | -1.26 | 0.152 | 2.228", "0.00 | 0.00 | 0.000 | 1.146", "0.25 | 0.80 | 0.058 | 0.645", "0.50 | 1.60 | 0.222 | 0.286", "0.75 | 2.41 | 0.468 | 0.072", "1.00 | 3.21 | (0.733) | 0.000", "1.35 | 4.33 | (0.884) | 0.140", "1.72 | 5.52 | – | 0.601", "2.10 | 6.74 | – | 1.402", "2.50 | 8.00 | – | 2.603"]}, "host_crystal": {"primitive_cell_Å": ["0.0000 5.0511 0.0000", "-0.0077 0.0000 5.0781", "5.2654 0.0000 -0.0080"], "supercell_matrix": [[-2, 1, -1], [1, -2, -1], [-1, -2, 1]], "nearest_image_Å": 12.5, "means_over_directions_in_r²SCAN": {"optical_permittivity": 4.88, "static_permittivity": 23.6, "mean_longitudinal_optical_phonon_meV": 83}, "masses_of_one_band_and_valley_in_HSE06": {"electron": {"density_of_states": 1.8, "harmonic_mean": 1.8}, "hole": {"density_of_states": 2.5, "harmonic_mean": 1.7}}}, "notes_on_the_results": {"notes_with_values_in_HSE06_unless_they_name_another_method": ["This La_Zr–Y_Zr(0) lies 0.14 eV above the lowest that was found at that charge, and so is metastable. The level between the two charges' lowest states is at 0.56 eV from the valence band's edge.", "With no defect, this host traps two holes in HSE06 as an O–O bond, and this level is little deeper than that, if at all. "]}, "run_times": ["HSE06 relaxation and search for lower electronic states in our DFT code, 3 runs (144 atoms): 34 to 43 s each on one H100.", "HSE06 in our DFT code: both charges' relaxations, the points of both curves, and the searches for lower electronic states (144 atoms): 286 s on one H100.", "HSE06 relaxation of the perfect supercell, and band edges in the primitive cell, in our DFT code (144 atoms): 24 s on one H200.", "HSE06 electron–phonon couplings with the band edges in our DFT code (144 atoms): 150 s on one H100.", "DD-r²SCAN in our DFT code: both charges' relaxations, the points of both curves, and the searches for lower electronic states (144 atoms): 276 s on one H100.", "DD-r²SCAN relaxation of the perfect supercell, and band edges in the primitive cell, in our DFT code (144 atoms): 24 s on one H200.", "HISS in our DFT code: both charges' relaxations, the points of both curves, and the searches for lower electronic states (144 atoms): 308 s on one H100.", "HISS relaxation of the perfect supercell, and band edges in the primitive cell, in our DFT code (144 atoms): 34 s on one H200.", "r²SCAN in our DFT code: both charges' relaxations, the points of both curves, and the searches for lower electronic states (144 atoms): 1,648 s on 32 vCPUs (AMD EPYC 9755).", "r²SCAN relaxation of the perfect supercell, and band edges in the primitive cell, in our DFT code (144 atoms): 17 s on 32 vCPUs (AMD EPYC)."]}